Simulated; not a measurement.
{"formula": "CsPaI6", "space_group": "R-3m", "property": "relaxed structure and formation energy", "method": {"name": "r²SCAN+rVV10", "program": "dft", "known_error": "On compounds of Pa to Cm in our tests, with or without rVV10, it missed over 50 measured formation enthalpies by 0.07 to 0.08 eV per atom and 147 volumes by 2.2% on average. Its competing phases and elements may have used any of our builds. Put on one zero, their energies agreed within 0.13 meV per atom in nine of ten, but about one magnetic run in fifty ended in another state."}, "notes": ["A learned potential took the relaxation's first steps, and DFT finished it. No distortion of lower symmetry was looked for, except any that an order of spins or orbitals brings, so the crystal may be unstable against one.", "The values with spin–orbit coupling rest on a further run, with no atom moved. All the others leave it out. With Pa to Cm we haven't tested the coupling's effect on the formation energy against measurement, and it can differ much between functionals and between programs.", "The hull is built from a list of measured and predicted phases of these elements, in the same method. Most of those were relaxed by a learned potential and then loosely by DFT, which in a few left the potential's cell as it was.", "In our tests the cohesive energies of Th to Cm missed by up to 1 eV per atom.", "The formation energy is relative to bcc Cs, tetragonal Pa and solid I₂.", "Few compounds of Pa have been made, so a missing competing phase is likelier than usual.", "Protactinium has no stable isotope, so this crystal is radioactive.", "Where empty 5f levels set the gap, that in r²SCAN+rVV10 can be far narrower than a hybrid functional's, and we haven't tested it against measurement.", "With spin–orbit coupling a gap in r²SCAN+rVV10 is usually too narrow, so it needn't be nearer the real one than the gap without."], "structure": {"cell": {"a": 11.3, "c": 10.281}, "sites": [["Cs", "3a", 0, 0, 0], ["Pa", "3b", 0, 0, 0.5], ["I", "18h", 0.1224, 0.8776, 0.6647]], "relaxed_in": "r²SCAN+rVV10", "before_relaxation": {"source": "a calculated one from the Alexandria database", "space_group": "C2/m", "cell": {"a": 9.765, "b": 12.092, "c": 7.689, "beta": 107.84}, "sites": [["Cs", "2a", 0, 0, 0], ["Pa", "2d", 0, 0.5, 0.5], ["I", "4i", 0.2202, 0, 0.5732], ["I", "8j", 0.1083, 0.3278, 0.7809]]}}, "values": {"formation_energy_eV_per_atom": -1.263, "energy_above_hull_meV_per_atom": 0, "cohesive_energy_eV_per_atom": 3.31, "band_gap_eV": 1.24, "gap_is_direct": false, "least_direct_gap_eV": 1.25, "density_g_per_cm3": 4.93, "volume_Å3_per_atom": 47.37, "magnetic_order": "none", "formation_energy_with_spin_orbit_eV_per_atom": -1.268, "band_gap_with_spin_orbit_eV": 1.09, "least_direct_gap_with_spin_orbit_eV": 1.09, "dimensions_of_bonding": 3, "is_polar": false, "nearest_neighbours_Å": {"Pa–I": 2.93, "Cs–I": 4.13}, "neighbours": {"Cs": "12 I (6 at 4.13 and 6 at 4.20 Å)", "Pa": "6 I at 2.93 Å [PaI₆ octahedron]", "I": "1 Pa at 2.93 Å and 2 Cs at 4.13 and 4.20 Å"}, "lowest_mixture_of_other_formulas": [{"formula": "PaI5", "space_group": "P-1", "share_of_atoms": 0.45, "formation_energy_eV_per_atom": -1.032, "structure_is_by_analogy": true}, {"formula": "Cs2PaI6", "space_group": "Fm-3m", "share_of_atoms": 0.45, "formation_energy_eV_per_atom": -1.514, "structure_is_from": "OQMD"}, {"formula": "CsI3", "space_group": "Pnma", "share_of_atoms": 0.1, "formation_energy_eV_per_atom": -0.954, "structure_is_from": "the Materials Project"}], "energy_above_that_mixture_meV_per_atom": -21}, "notes_on_the_results": {"notes": ["The crystal's relaxation began in space group C2/m with 8 atoms in the primitive cell, and ended within 0.03 Å of the higher symmetry of space group R-3m.", "No other structure of this formula was found to lie lower.", "No moments survive from a start with parallel spins.", "The band gap is indirect, from Γ to the zone-boundary point k = (0, 1, 0.5). The least direct gap lies at Γ. Here k is in the reciprocal axes of the conventional cell."]}, "run_times": {"relaxation_and_ground_state": ["The learned potential PET-MAD, first guess at the structure, which DFT may not use (8 atoms): 12 s on 4 vCPUs (Intel Xeon).", "r²SCAN+rVV10 single point, 2 runs (8 atoms): 18 s (18 k-points) and 23 s (3×3×3 k-mesh, spin-polarised) on 4 vCPUs (Intel Xeon).", "r²SCAN+rVV10 relaxation, 2 runs (8 atoms): 16 s (3×3×3 k-mesh, 7 steps) and 16 s (96 k-points, 2 steps) on 16 vCPUs (Intel Xeon).", "r²SCAN+rVV10 single point with band energies (8 atoms, 3×3×3 k-mesh, bands at 67 k-points): 15 s on 16 vCPUs (Intel Xeon).", "r²SCAN+rVV10 single point with band energies (8 atoms, 3×3×3 k-mesh, bands at 20 k-points): 33 s on 4 vCPUs (Intel Xeon).", "r²SCAN+rVV10+SOC single point with band energies, 2 runs (8 atoms, 18 k-points): 11 s (with a search for the band edges over many further k-points) and 17 s (bands at 12 k-points) on 16 vCPUs (Intel Xeon).", "Together these used 26 vCPU-minutes."]}}